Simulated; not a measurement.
{"formula": "La4Hf3O12", "space_group": "P-1", "property": "electric field gradients and quadrupole couplings", "method": {"name": "r²SCAN", "program": "dft", "known_error": "In our tests on 74 crystals, 83 quadrupole couplings of various elements lay typically 10% from the measured ones, and within 25% four times in five, though small ones can be far off."}, "notes": ["The gradients are for atoms at rest. Vzz is the tensor's principal value of largest size. A coupling is the size of eQVzz/h, for the isotope's tabulated quadrupole moment Q (Stone, IAEA, INDC(NDS)-0833, 2021). A site's number counts its element's sites in the structure's order.", "Spin–orbit coupling is left out, which can move the gradients at and beside Hf. In our tests it moved some heavy elements' by next to nothing, and Bi's in Bi₂Se₃ by over half.", "The remaining notes are on the crystal's structure and ground state.", "The gap in r²SCAN is typically 20 to 30% too narrow, by our tests."], "caution": "Some of these results are doubtful; see the notes after them.", "structure": {"cell": {"a": 6.576, "b": 6.736, "c": 13.08, "alpha": 98.79, "beta": 98.36, "gamma": 99.41}, "sites": [["La", "2i", 0.1232, 0.1275, 0.3977], ["La", "2i", 0.1896, 0.3893, 0.6824], ["La", "2i", 0.2161, 0.3931, 0.1798], ["La", "2i", 0.3493, 0.7058, 0.9565], ["Hf", "2i", 0.1059, 0.1371, 0.9021], ["Hf", "2i", 0.3533, 0.6646, 0.451], ["Hf", "2i", 0.4827, 0.9887, 0.7458], ["O", "2i", 0.0501, 0.8431, 0.9581], ["O", "2i", 0.0533, 0.399, 0.8465], ["O", "2i", 0.1026, 0.8133, 0.4628], ["O", "2i", 0.1142, 0.4459, 0.3472], ["O", "2i", 0.1755, 0.0528, 0.7288], ["O", "2i", 0.2041, 0.0186, 0.2017], ["O", "2i", 0.3092, 0.3778, 0.0161], ["O", "2i", 0.3366, 0.4185, 0.5303], ["O", "2i", 0.4109, 0.0664, 0.9002], ["O", "2i", 0.4228, 0.6905, 0.7806], ["O", "2i", 0.4408, 0.7239, 0.3068], ["O", "2i", 0.4962, 0.8611, 0.5935]], "relaxed_in": "r²SCAN", "starting_structure": "a guess, made by putting other elements into another crystal's structure, and relaxing or resizing it with learned potentials"}, "values": {"sites": {"La1": {"Vzz_1e21_V_per_m2": -14.5, "asymmetry": 0.74, "Vzz_axis": "at 38° to its shortest bond (to O)", "isotope": "139La", "quadrupole_coupling_size_MHz": 72.5, "highest_NQR_line_MHz": 14.6}, "La2": {"Vzz_1e21_V_per_m2": -8.97, "asymmetry": 0.69, "Vzz_axis": "at 12° to its shortest bond (to O)", "isotope": "139La", "quadrupole_coupling_size_MHz": 44.7, "highest_NQR_line_MHz": 9.08}, "La3": {"Vzz_1e21_V_per_m2": -21.3, "asymmetry": 0.91, "Vzz_axis": "at 24° to its shortest bond (to O)", "isotope": "139La", "quadrupole_coupling_size_MHz": 106, "highest_NQR_line_MHz": 20.7}, "La4": {"Vzz_1e21_V_per_m2": -18.3, "asymmetry": 0.97, "Vzz_axis": "towards a neighbouring O", "isotope": "139La", "quadrupole_coupling_size_MHz": 91.0, "highest_NQR_line_MHz": 17.5}, "Hf1": {"Vzz_1e21_V_per_m2": -16.1, "asymmetry": 0.98, "isotope": "177Hf", "quadrupole_coupling_size_MHz": 1313, "highest_NQR_line_MHz": 252}, "Hf2": {"Vzz_1e21_V_per_m2": -22.0, "asymmetry": 0.9, "isotope": "177Hf", "quadrupole_coupling_size_MHz": 1791, "highest_NQR_line_MHz": 350}, "Hf3": {"Vzz_1e21_V_per_m2": 23.5, "asymmetry": 0.25, "isotope": "177Hf", "quadrupole_coupling_size_MHz": 1913, "highest_NQR_line_MHz": 407}, "O1": {"Vzz_1e21_V_per_m2": 3.91, "asymmetry": 0.51, "isotope": "17O", "quadrupole_coupling_size_MHz": 2.42, "highest_NQR_line_MHz": 0.695}, "O2": {"Vzz_1e21_V_per_m2": -2.26, "asymmetry": 0.58, "isotope": "17O", "quadrupole_coupling_size_MHz": 1.4, "highest_NQR_line_MHz": 0.396}, "O3": {"Vzz_1e21_V_per_m2": -1.81, "asymmetry": 0.83, "isotope": "17O", "quadrupole_coupling_size_MHz": 1.12, "highest_NQR_line_MHz": 0.306}, "O4": {"Vzz_1e21_V_per_m2": -2.14, "asymmetry": 0.95, "isotope": "17O", "quadrupole_coupling_size_MHz": 1.32, "highest_NQR_line_MHz": 0.353}, "O5": {"Vzz_1e21_V_per_m2": -2.03, "asymmetry": 0.56, "isotope": "17O", "quadrupole_coupling_size_MHz": 1.25, "highest_NQR_line_MHz": 0.357}, "O6": {"Vzz_1e21_V_per_m2": -2.23, "asymmetry": 0.69, "isotope": "17O", "quadrupole_coupling_size_MHz": 1.38, "highest_NQR_line_MHz": 0.385}, "O7": {"Vzz_1e21_V_per_m2": 2.7, "asymmetry": 0.5, "isotope": "17O", "quadrupole_coupling_size_MHz": 1.67, "highest_NQR_line_MHz": 0.479}, "O8": {"Vzz_1e21_V_per_m2": 2.5, "asymmetry": 0.27, "isotope": "17O", "quadrupole_coupling_size_MHz": 1.55, "highest_NQR_line_MHz": 0.458}, "O9": {"Vzz_1e21_V_per_m2": -2.66, "asymmetry": 0.8, "isotope": "17O", "quadrupole_coupling_size_MHz": 1.65, "highest_NQR_line_MHz": 0.451}, "O10": {"Vzz_1e21_V_per_m2": -1.75, "asymmetry": 0.96, "isotope": "17O", "quadrupole_coupling_size_MHz": 1.08, "highest_NQR_line_MHz": 0.288}, "O11": {"Vzz_1e21_V_per_m2": 2.16, "asymmetry": 0.53, "isotope": "17O", "quadrupole_coupling_size_MHz": 1.34, "highest_NQR_line_MHz": 0.382}, "O12": {"Vzz_1e21_V_per_m2": -1.91, "asymmetry": 0.05, "isotope": "17O", "quadrupole_coupling_size_MHz": 1.19, "highest_NQR_line_MHz": 0.355}}}, "ground_state": {"method": "r²SCAN", "program": "dft", "energy_above_hull_meV_per_atom": 87, "magnetic_order": "none"}, "notes_on_the_results": {"notes": ["Where the asymmetry is near 1, Vzz's sign and axis say little."]}, "run_times": {"this_property": ["r²SCAN single point with electric field gradients (38 atoms, 84 k-points): 44 s on 16 vCPUs (AMD EPYC)."]}}